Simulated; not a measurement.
{"subject": "a clean grain boundary", "material": "Cu (fcc)", "boundary": "Σ3 (7 7 -11)/(-5 -5 13)[1-10] asymmetric tilt boundary", "method": "Plane-wave PAW DFT in our DFT code, at 0 K, without vibrations or spin–orbit coupling. The cell is a periodic bicrystal of 127 atoms, with two equivalent boundaries about 15 Å apart. r²SCAN relaxed its atoms (to 0.01 eV/Å, from a shaken start in place of the program's test for saddles) and its third vector, with the other two held at r²SCAN's bulk lattice. The boundary's energy is the bicrystal's excess over the perfect crystal, on the same k-points in the plane. The work of separation is the energy to part one boundary into two faces in the same repeat, so it has no plastic work and no larger reconstruction. The faces are as the cut leaves them, and may keep part of the boundary. r²SCAN relaxed the faces on a coarser mesh, and their energy is on the bicrystal's. The values in PBEsol and RPBE are single points on r²SCAN's structures, scaled evenly to each method's own bulk volume. The bicrystal's mesh has 72 k-points, a Gaussian smearing of 0.15 eV is extrapolated to none, and the smooth cutoff's middle is 450 eV in r²SCAN, 450 eV in PBEsol and 450 eV in RPBE. The search for lower electronic states was on for these energies.", "search": "Potentials only proposed the structures. 2,498 trials, many with annealing, varied the grains' slide and the boundary's number of atoms, in repeats of up to 2 coincidence cells. Most ran on the learned potential NEP89, and the learned potential PET-MAD ranked the best. The first two searches, which were independent, ended on the same energy. r²SCAN relaxed 4 candidates, and this is the lowest that ended soundly, or the simplest within 0.003 J/m² plus 0.7% of it. The cut is the weakest that the potential found among 96 flat and wavy ones, with the two weakest compared in r²SCAN.", "lab_check": "This sort missed its lab check, of clean boundaries in metals. The median of three of our higher-energy boundaries stood for a polycrystal. The energies were measured hot, and ours are at 0 K. Works of separation are unchecked.", "our_tests": "These are of samples from all our crystals. Of 62 boundaries searched again, about three times as long and from other seeds, 4 fell by 3 to 5% in energy and no other by over 1%. In 30, grains 1.7 times as thick changed the energy by 1.3% on average (at most 6.5%), and the excess volume by 0.03 Å (10% of its mean). Relaxing 13 again, with no symmetry and the program's own tolerances and test for saddles, left 12 within 0.5%, while one grain of the other transformed. On six, VASP's r²SCAN was within 3% of our DFT code's in the work of separation, and in the energy within 4%, or 0.003 J/m² for a twin of 0.02.", "doubts": ["Some of these results are doubtful; see the notes after them."], "geometry": {"disorientation_deg": 60.0, "lower_grain's_directions": {"x": "[1-10]", "y": "[-11 -11 -14]"}, "r²SCAN_lattice_constants_A": [3.576, 3.576, 3.576], "in_series": ["the misorientation of the (111) twin, on other planes through [1-10], at 83.3° (the plane's inclination to (111))"]}, "boundary_energy_J_m2": {"r²SCAN": 0.653, "PBEsol": 0.672, "RPBE": 0.529}, "work_of_separation_J_m2": {"r²SCAN": 2.93, "PBEsol": 3.08, "RPBE": 2.05}, "agreement": "The methods agree on the sign of the boundary's energy, and span 22% of r²SCAN's value. The methods agree on the sign of the work of separation, and span 35% of r²SCAN's value.", "r²SCAN_form": {"about": "A bond joins atoms within 3.05 Å. An atom is disturbed if its nearest shells, of twelve or more atoms, lie, as a root mean square, over a tenth of the shortest bond from their places in either grain. A hole's radius is the distance from its middle to the nearest nucleus. Counts are for one boundary.", "excess_volume_A3_per_A2": 0.13, "repeat_in_coincidence_cells": 1, "repeat's_area_A2": 47.3, "the_boundary's_plane_is": "no mirror or glide plane", "disturbed_atoms_per_nm2": 67.7, "net_bonds_missing_per_nm2": 6.3, "bonds_cut_in_separation_per_nm2": 57.1, "shortest_distances_A": {"bicrystal": {"Cu–Cu": 2.39}, "bulk": {"Cu–Cu": 2.53}}, "roomiest_hole's_radius_A": {"bicrystal": 1.91, "bulk": 1.79}}, "r²SCAN_sites": {"about": "The 12 most disturbed of the boundary's unlike sites, and then the bulk's.", "columns": ["element", "height_over_the_boundary_A", "in_each_repeat", "bonds", "shortest_bond_A", "mean_bond_A", "voronoi_volume_A3", "bader_charge_e"], "rows": [["Cu", 0.14, 1, 11, 2.39, 2.52, 11.8, 0.0], ["Cu", 0.85, 1, 11, 2.4, 2.52, 11.8, 0.0], ["Cu", 1.56, 1, 11, 2.41, 2.52, 11.8, 0.01], ["Cu", 0.72, 1, 12, 2.46, 2.53, 11.5, -0.01], ["Cu", 1.37, 1, 11, 2.46, 2.5, 11.6, -0.01], ["Cu", -0.71, 1, 12, 2.42, 2.51, 11.1, -0.02], ["Cu", -0.02, 1, 12, 2.44, 2.51, 11.2, -0.02], ["Cu", 2.09, 1, 11, 2.47, 2.51, 11.7, -0.01], ["Cu", 0.41, 1, 12, 2.45, 2.56, 11.8, 0.02], ["Cu", -0.32, 1, 12, 2.46, 2.56, 11.8, 0.02], ["Cu", -1.01, 1, 12, 2.48, 2.57, 12.0, 0.02], ["Cu", -1.37, 1, 12, 2.42, 2.52, 11.2, -0.02], ["Cu", "bulk", null, 12, 2.53, 2.53, 11.4, 0.0]]}, "r²SCAN_other_forms": [{"repeat_in_coincidence_cells": 1, "boundary_energy_J_m2": 0.686, "excess_volume_A3_per_A2": 0.15}], "r²SCAN_structure": {"about": "The relaxed bicrystal, in Cartesian Å. One boundary lies at z = 15.47, and the other at about 0.", "cell": [[2.528, 0.0, 0.0], [-1.264, 18.708, 0.0], [1.264, -7.42, 30.948]], "atoms": ["Cu 1.26 0.93 0.20", "Cu 0.00 9.27 0.33", "Cu 1.26 5.08 0.63", "Cu 0.00 13.32 0.94", "Cu 0.00 2.96 0.99", "Cu 0.00 17.46 1.48", "Cu 0.00 7.01 1.63", "Cu 1.26 15.34 1.71", "Cu 0.00 11.16 2.25", "Cu 2.53 0.73 2.36", "Cu 1.26 9.03 2.38", "Cu 0.00 4.90 2.98", "Cu 1.26 2.77 3.05", "Cu 1.26 13.17 3.11", "Cu 0.00 15.24 3.76", "Cu 1.26 17.37 3.81", "Cu 1.26 6.94 3.81", "Cu 0.00 9.04 4.43", "Cu 1.26 0.74 4.55", "Cu 1.26 11.17 4.59", "Cu 0.00 2.86 5.10", "Cu 0.00 13.26 5.30", "Cu 1.26 4.98 5.32", "Cu 1.26 15.40 5.82", "Cu 0.00 7.10 6.01", "Cu 1.26 -1.18 6.11", "Cu 1.26 9.24 6.50", "Cu 2.53 0.94 6.75", "Cu 0.00 11.37 6.87", "Cu 1.26 3.08 7.18", "Cu 1.26 13.50 7.51", "Cu 0.00 5.21 7.58", "Cu 0.00 15.63 7.91", "Cu 1.26 7.34 8.22", "Cu 2.53 -0.94 8.34", "Cu 0.00 9.47 8.59", "Cu 1.26 1.18 8.98", "Cu 1.26 11.61 9.08", "Cu 2.53 3.31 9.27", "Cu 0.00 13.73 9.77", "Cu 1.26 5.44 9.79", "Cu 1.26 15.85 9.99", "Cu 0.00 7.54 10.50", "Cu 1.26 -0.74 10.54", "Cu 1.26 9.67 10.66", "Cu 0.00 11.77 11.28", "Cu 2.53 1.34 11.28", "Cu 1.26 3.47 11.33", "Cu 0.00 5.54 11.99", "Cu 1.26 -2.77 12.05", "Cu 1.26 13.81 12.11", "Cu 0.00 9.67 12.71", "Cu 2.53 -0.73 12.73", "Cu 1.26 7.54 12.84", "Cu 2.53 3.37 13.38", "Cu 1.26 11.70 13.46", "Cu 1.26 1.25 13.61", "Cu 2.53 -2.96 14.10", "Cu 1.26 5.39 14.16", "Cu 0.00 13.63 14.46", "Cu 1.26 9.44 14.76", "Cu 1.26 -0.93 14.89", "Cu 0.00 7.32 15.15", "Cu 1.26 3.16 15.45", "Cu 0.00 11.43 15.61", "Cu 2.53 1.04 15.89", "Cu 1.26 -3.21 16.19", "Cu 2.53 5.15 16.32", "Cu 1.26 13.32 16.81", "Cu 0.00 9.16 16.85", "Cu 2.53 -1.13 17.04", "Cu 1.26 7.06 17.53", "Cu 2.53 2.93 17.56", "Cu 0.00 11.34 18.00", "Cu 1.26 0.83 18.23", "Cu 2.53 -3.25 18.30", "Cu 2.53 5.14 18.72", "Cu 1.26 9.33 18.96", "Cu 0.00 13.49 19.12", "Cu 2.53 -1.04 19.44", "Cu 1.26 3.16 19.67", "Cu 0.00 7.35 19.81", "Cu 1.26 11.54 20.16", "Cu 1.26 -2.99 20.42", "Cu 2.53 1.19 20.51", "Cu 1.26 5.40 20.86", "Cu 0.00 9.57 21.12", "Cu 2.53 -4.96 21.31", "Cu 1.26 -0.75 21.58", "Cu 2.53 3.42 21.82", "Cu 1.26 7.60 22.03", "Cu 0.00 11.78 22.31", "Cu 2.53 -2.72 22.56", "Cu 1.26 1.46 22.73", "Cu 2.53 5.64 23.02", "Cu 1.26 9.83 23.31", "Cu 1.26 -4.70 23.48", "Cu 2.53 -0.49 23.73", "Cu 1.26 3.68 24.01", "Cu 2.53 7.87 24.22", "Cu 1.26 12.04 24.46", "Cu 1.26 -2.46 24.73", "Cu 2.53 1.72 24.92", "Cu 1.26 5.89 25.18", "Cu 0.00 10.10 25.53", "Cu 2.53 -4.43 25.62", "Cu 1.26 -0.25 25.88", "Cu 2.53 3.94 26.23", "Cu 1.26 8.13 26.37", "Cu 0.00 12.32 26.60", "Cu 2.53 -2.21 26.92", "Cu 1.26 1.96 27.08", "Cu 2.53 6.15 27.32", "Cu 1.26 -4.17 27.74", "Cu 1.26 10.46 27.81", "Cu 2.53 -0.05 28.04", "Cu 2.53 8.36 28.48", "Cu 1.26 4.23 28.51", "Cu 1.26 -6.29 29.00", "Cu 2.53 2.13 29.19", "Cu 1.26 -2.03 29.23", "Cu 2.53 6.14 29.72", "Cu 2.53 -4.21 29.85", "Cu 2.53 10.25 30.15", "Cu 2.53 -0.14 30.43", "Cu 1.26 8.13 30.59", "Cu 2.53 3.97 30.89"]}, "notes_on_the_results": {"doubts": ["A lower candidate was set aside, since its grains had distorted to their middles or its relaxation hadn't ended."]}, "run_times": ["search for the boundary's low forms, on the learned potential NEP89 (in LAMMPS) and the learned potential PET-MAD, 2 runs: 1,268 to 1,477 s each on 16 vCPUs (AMD EPYC).", "r²SCAN relaxation of the bulk, in our DFT code (1 atoms): 13 s on 16 vCPUs (AMD EPYC).", "r²SCAN relaxation of one form of the boundary, with single points of it and of the perfect crystal, in our DFT code, 4 runs (126 to 127 atoms): 506 to 733 s each on 16 vCPUs (AMD EPYC).", "r²SCAN single points of the bicrystal and the perfect crystal, in our DFT code, 2 runs (126 to 127 atoms): 4,380 to 4,493 s each on 32 vCPUs (AMD EPYC).", "search for the weakest cut, on the learned potential PET-MAD (127 atoms): 211 s on 16 vCPUs (AMD EPYC).", "r²SCAN relaxation and single point of the cleaved cell, in our DFT code, 2 runs (127 atoms): 2,445 to 2,499 s each on 32 vCPUs (AMD EPYC).", "PBEsol relaxation of the bulk, in our DFT code (1 atoms): 12 s on 16 vCPUs (AMD EPYC).", "PBEsol single points of the bicrystal and the perfect crystal, in our DFT code, in which at least one calculation stopped for want of memory: 670 s on 16 vCPUs (AMD EPYC).", "PBEsol single points of the bicrystal and the perfect crystal, in our DFT code (127 atoms): 2,046 s on 32 vCPUs (AMD EPYC).", "PBEsol single point of the cleaved cell, in our DFT code (127 atoms): 1,276 s on 32 vCPUs (Intel Xeon).", "RPBE relaxation of the bulk, in our DFT code (1 atoms): 13 s on 16 vCPUs (AMD EPYC).", "RPBE single points of the bicrystal and the perfect crystal, in our DFT code, in which at least one calculation stopped for want of memory: 761 s on 16 vCPUs (AMD EPYC).", "RPBE single points of the bicrystal and the perfect crystal, in our DFT code (127 atoms): 2,232 s on 32 vCPUs (AMD EPYC).", "RPBE single point of the cleaved cell, in our DFT code (127 atoms): 1,109 s on 32 vCPUs (AMD EPYC)."]}